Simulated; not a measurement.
{"formula": "Y3ZnAl3", "space_group": "C2/m", "property": "plasma frequency and Fermi velocity", "method": {"name": "r²SCAN", "program": "The DFT code and BoltzTraP2 26.3.1", "known_error": "In our tests on 28 metals, its plasma frequencies missed the measured ones by 13% in the median and were mostly too high, most of all in the magnets Fe and FeSn, at 1.7 and 2.6 times the measured."}, "notes": ["BoltzTraP2 interpolated the bands from 507 irreducible k-points. The sums over the Fermi surface are at 300 K, without spin–orbit coupling. The plasma frequency is Drude's, unscreened. All electrons are taken to have one mean free path λ, which isn't calculated. Correlations that make electrons heavier are left out.", "These are the figures of the magnetic order that is given, and can change much with that order."], "caution": "The crystal's structure or ground state is in some doubt; see the notes after the results.", "structure": {"cell": {"a": 10.856, "b": 4.432, "c": 14.402, "beta": 110.04}, "sites": [["Y", "4i", 0.037, 0, 0.3824], ["Y", "4i", 0.1018, 0, 0.9209], ["Y", "4i", 0.2437, 0, 0.2236], ["Zn", "4i", 0.2529, 0, 0.6059], ["Al", "4i", 0.3668, 0, 0.4565], ["Al", "4i", 0.3914, 0, 0.9244], ["Al", "4i", 0.46, 0, 0.7648]], "relaxed_in": "r²SCAN", "starting_structure": "a calculated one from the Alexandria database"}, "values": {"plasma_frequency_eV": 2.32, "rms_fermi_velocity_1e5_m_per_s": 3.13, "resistivity_times_mean_free_path_1e-16_ohm_m2": 30.4, "lowest_plasma_frequency_eV": 2.11, "highest_plasma_frequency_eV": 2.56, "resistivity_times_mean_free_path_along_best_axis_1e-16_ohm_m2": 25.7, "resistivity_times_mean_free_path_along_worst_axis_1e-16_ohm_m2": 35.7, "spin_polarisation_of_current_percent": 16}, "ground_state": {"method": "r²SCAN", "program": "dft", "energy_above_hull_meV_per_atom": 6, "magnetic_order": "ferromagnetic"}, "notes_on_the_results": {"notes": ["The plasma frequency is 2.56 eV along b, 2.27 at 15° from [10−1] and 2.11 at 2° from [101], with a root mean square of 2.32.", "The resistivity times λ is 25.7 × 10⁻¹⁶ Ω m² along b, 31.4 at 6° from [10−1] and 35.7 at 11° from [101], with a harmonic mean of 30.4.", "The mean plasma frequency is 1.77 eV for the majority spin and 1.50 eV for the minority spin, which add in squares. In these sums the two spins have 0.31 and 0.18 states per eV and atom, with root-mean-square velocities of 3.02 and 3.32 × 10⁵ m/s. With one relaxation time, the current's spin polarisation is 16%, in favour of the majority spin.", "The remaining notes are on the crystal's structure and ground state.", "DFT often gives a metal weak moments that the real one lacks, so this one's may not be real."]}, "run_times": {"this_property": ["r²SCAN single point with band energies, 5 runs (14 atoms, 288 k-points, spin-polarised): from 37 s (bands at 82 k-points) to 55 s (bands at 507 k-points) on 16 vCPUs (AMD EPYC), summing to 3.7 min.", "BoltzTraP2, band interpolation and Boltzmann transport, 3 runs (14 atoms, 19 bands): from 5 s (82 irreducible k-points) to 6 s (507 irreducible k-points) on 4 vCPUs (AMD EPYC), summing to 16 s.", "Together these used 61 vCPU-minutes."]}}